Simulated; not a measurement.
{"formula": "AgCu2NbSe4", "space_group": "P-42m", "property": "point defect", "of": {"defect": "Cu vacancy"}, "method": {"name": "HSE06 supercell at one k-point, with the atoms held where r²SCAN+rVV10 left them after a search in PBEsol, and corrected for its size", "program": "VASP 6.6.1, with our DFT code for the band gap and the permittivities, and pydefect 0.10.1 for the correction"}, "notes": ["Charges from +1 to −1 were calculated, in a supercell of 48 atoms whose images lie 10.0 Å apart. There, at one mean-value k-point, away from Γ, VASP relaxed five defect structures with PBEsol, and then, with r²SCAN+rVV10, the best at each charge that the defect held. A relaxation stops, often at its first step in the second functional, once it is predicted to gain under 4 meV more in the first or 8 meV in the second, and that gain is counted. One that runs out of steps may have up to 50 meV left. The size correction (after Kumagai and Oba) uses a static permittivity of 6.4 to 7.2 by axis.", "The remaining notes are on the crystal's structure and ground state.", "r²SCAN+rVV10 puts Cu's and Ag's filled d levels too high, so such a compound's gap is typically 0.6 to 1.1 eV too narrow, and can close."], "caution": "Some of these results are doubtful; see the notes after them.", "values": {"host_band_gap_eV": 2.02, "stable_charges": [0, -1], "transition_levels": [{"charges": "0/-1", "above_valence_band_eV": null, "below_conduction_band_eV": null}]}, "structure": {"cell": {"a": 5.649, "c": 6.034}, "sites": [["Ag", "1a", 0, 0, 0], ["Cu", "2f", 0.5, 0, 0.5], ["Nb", "1c", 0, 0, 0.5], ["Se", "4n", 0.2566, 0.2566, 0.274]], "relaxed_in": "r²SCAN+rVV10", "starting_structure": "a calculated one, made by putting other elements into a structure from the Materials Project or the Crystallography Open Database and relaxing it with the learned potential PET-OMat"}, "ground_state": {"method": "r²SCAN+rVV10", "program": "our DFT code", "energy_above_hull_meV_per_atom": 0, "magnetic_order": "none"}, "notes_on_the_results": {"notes": ["VASP then ran HSE06 on three of the defect's structures and on the perfect cell, with the atoms held. Those are the states that were stable in r²SCAN or might become so, and the hybrid hasn't tested any other charge. The valence-band top is the perfect cell's highest level, moved by r²SCAN's step from its k-point to the true top, and the gap of 2.0 eV is HSE06's by our DFT code.", "A carrier is widely spread in the hybrid. In so small a cell its exchange with itself and the size correction then make its level too deep, so that isn't settled. In our tests such acceptors came out 0.15 to 0.35 eV deeper than measured.", "As the Fermi level rises through the gap, the defect's charge goes from 0 to −1. (0/−1) isn't settled, and came out 0.33 eV above the valence-band top and 1.69 eV below the conduction-band bottom. No positive state was found to be stable in the gap (though the crossing (+1/0) lies only 0.03 eV inside the valence band).", "Counting from the valence-band top, the study from r²SCAN+rVV10's energies, in the same gap, has (0/−1) at 0.17 eV.", "At a charge of −1, its 4 nearest Se (at first 2.42 Å away) move by under 0.05 Å on average, and its 2 nearest Nb (at first 2.82 Å away) move about 0.05 Å inwards. At a charge of 0, with one unpaired electron, its 4 nearest Se (at first 2.42 Å away) move about 0.05 Å inwards, and its 2 nearest Nb (at first 2.82 Å away) move about 0.05 Å inwards.", "At a charge of 0 a carrier has a wide orbital, which in so small a cell gains up to 0.11 eV too much by exchange with itself, so it may be bound that much less."], "on_the_method": {"known_error": "This sort of defect wasn't checked systematically, but donors' levels deeper than 0.1 eV were 0.3 eV from measured ones on average, and anion vacancies' 0.5 eV."}}, "run_times": {"this_property": ["Our DFT code, r²SCAN single point, 2 runs (8 atoms): 7 s (48 k-points) and 19 s (192 k-points) on 4 vCPUs (AMD EPYC).", "Our DFT code, r²SCAN single point with band energies, 2 runs (8 atoms, 48 k-points): 14 s (bands at 20 k-points) and 38 s (bands at 41 k-points) on 4 vCPUs.", "Our DFT code, HSE06 single point with band energies (8 atoms, 5×5×5 k-mesh, bands at 7 k-points): 2.3 min on 16 vCPUs (Intel Xeon).", "Our DFT code, r²SCAN single point with band energies (8 atoms, 5×5×5 k-mesh, bands at 4 k-points): 8 s on 4 vCPUs (AMD EPYC).", "Our DFT code, r²SCAN DFPT Γ-point phonons, permittivity and Born charges with their ground state (8 atoms, 5×5×5 k-mesh, further k-points of its own for the field's response): 36 s on 16 vCPUs (Intel Xeon).", "pydefect, finite-size charge corrections, 7 runs: 2 s each on 4 vCPUs (AMD EPYC), summing to 14 s.", "Its runs, timed or not, include those on the perfect crystal, and the semilocal search for the defect's structures."]}}